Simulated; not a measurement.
{"material": "Pnma MoGe₂(001) on P6₃/mmc Zr(10-10)", "family": "joints between two conductors", "design": {"substrate": "Zr", "film": "MoGe2", "fit": 1}, "method": "One abrupt interface between two stoichiometric slabs in vacuum, at 0 K, with the film strained to the substrate. Indices are on the axes of each space group's standard setting. Each crystal was relaxed beforehand in r²SCAN+rVV10 in VASP. The learned potential PET-MAD ranked its faces and endings, and with D3 chose the arrangement, and but for magnetic metals and some other magnets set the film's thinning and inner displacements and each slab's far face, which DFT holds as they are. r²SCAN+rVV10 in our DFT code (PAW, 480 eV, dipole correction) relaxed up to 6 Å on each side of the interface, and the same atoms of each slab alone, for up to three pairs of endings. The values are those of the pair with the highest work of separation less the cost of its two cuts, which is the potential's less what the bare slabs gain in DFT.", "check_against_measurements": {"summary": "The works were compared with published values for 30 pairs. The 6 pairs of solid elements, whose values rest on estimated surface energies, were 0.27 J/m² off (root mean square), but the 24 of a metal on a carbide, nitride or boride, mostly measured as liquid drops and then raised by 28% (the median by which the solid metals' calculated surface energies exceed their liquids' measured surface tensions), were 1.3 J/m² too high on average, and their differences hardly beat predicting none (1.15 against 1.26 J/m²). The work functions of 41 faces, nearly all of elements, were 0.31 eV off, and 0.11 eV too low on average. Works between other compounds, and the distance, are unchecked. About a fifth of the library was added after this comparison: most of its magnets, ordered alloys and semimetals, every crystal of over 24 atoms, and those with Pr, Nd or a noble gas.", "properties": {"work of separation": {"bar": "missed, with an error in a change of 1.18 J/m², against a bar of 0.45 and 1.44 for predicting no change", "least_change_taken_as_resolved": "1.45 J/m²"}, "contact potential": {"bar": "missed, with an error in a change of 0.41 eV, against a bar of 0.30 and 0.82 for predicting no change", "least_change_taken_as_resolved": "0.45 eV"}}}, "warnings": ["Nothing tests how far the two crystals would react in time, or whether this interface could be grown. Other faces, endings or oxygen contents can give very different values."], "caution": "Some of these results are doubtful; see the notes after them.", "substrate": {"formula": "Zr", "space_group": "P6_3/mmc", "lattice_lengths_A": [3.236, 3.236, 5.14], "face": "(10-10)", "cells_in_the_ending": 1, "outer_planes_before_relaxing": "Zr, Zr at 0.9 Å, Zr at 2.8 Å", "bare_work_function_eV": 3.85}, "film": {"formula": "MoGe2", "space_group": "Pnma", "lattice_lengths_A": [6.334, 3.451, 8.56], "face": "(001)", "cells_in_the_ending": 1, "outer_planes_before_relaxing": "Ge, Mo at 0.3 Å, Mo at 1.7 Å, Ge at 2.0 Å", "on_the_relaxed_bare_face": "each element's outermost atom lies at a depth of 0.0 Å for Ge and 0.3 Å for Mo", "note": "The lattice lengths are the unstrained crystal's, and the bare levels the strained film's.", "bare_work_function_eV": 4.28}, "fit": "3 cells of MoGe₂(001) on 4 of Zr(10-10), with [100] along [1-210], in 66.5 Å² and 94 atoms; the film is strained by +2.2% and −0.7% in the plane and −0.1% along its normal", "values": {"work_of_separation_J_per_m2": 4.14, "shortest_distance_across_A": 2.63, "contact_potential_eV": 0.43}, "standard_errors": {"work_of_separation_J_per_m2": 0.13, "contact_potential_eV": 0.23, "shortest_distance_across_A": 0.03}, "definitions": {"work_of_separation_J_per_m2": "The energy to part the interface into two relaxed slabs, with the film still strained.", "shortest_distance_across_A": "The shortest distance between an atom of the substrate and one of the film.", "contact_potential_eV": "The film's work function less the substrate's, on the bare faces that join.", "standard_errors": "Rough allowances for tied endings, a field in a slab, charge in r²SCAN's bands or a semimetal's gap on the k-mesh. They aren't statistical, and leave out the method's own error."}, "search": ["the learned potential PET-MAD, with D3's dispersion, relaxed 32 placings of 2 pairs of endings, and has a work of separation of 3.97 J/m² for this one", "Zr ends, before relaxing and in one cell of its face, in Zr, Zr at 0.9 Å, Zr at 2.8 Å", "MoGe₂ ends, before relaxing and in one cell of its face, in Ge, Mo at 0.3 Å, Mo at 1.7 Å, Ge at 2.0 Å"], "other_endings": ["in the same DFT with MoGe₂ ending in Ge, Ge at 0.7 Å, Ge at 1.5 Å, Mo at 1.8 Å, which ranks 0.29 J/m² behind: contact potential +0.89 eV and work of separation 3.88 J/m², with a bare work function of 4.74 eV for MoGe₂ and Ge–Zr nearest across (its joined cell's furthest atom, of Ge, moved 1.74 Å; less sure, for a rearranged joined cell and a rearranged bare slab)", "another pair of endings ties with the first, in this ranking or in the potential's alone, so its values could have come first"], "bonding": "shortest distance across 2.63 Å (Ge–Zr, the film's atom first); contacts within 1.17 times their covalent radii and 0.7 Å of both atoms' shortest: Ge–Zr 19.5 per nm² at 2.63–3.25 Å, Mo–Zr 24.0 per nm² at 2.69–3.35 Å", "structure": {"cell_A": [[6.473, 0.0, 0.0], [0.0, 10.28, 0.0], [0.0, 0.0, 40.32]], "symbols": "Zr Zr Zr Zr Zr Zr Zr Zr Zr Zr Zr Zr Zr Zr Zr Zr Zr Zr Zr Zr Zr Zr Zr Zr Zr Zr Zr Zr Zr Zr Zr Zr Zr Zr Zr Zr Zr Zr Zr Zr Ge Ge Ge Mo Mo Ge Ge Ge Ge Mo Mo Ge Ge Ge Ge Mo Mo Ge Ge Ge Ge Mo Mo Ge Ge Ge Ge Mo Mo Ge Ge Ge Ge Mo Mo Ge Ge Ge Ge Mo Mo Ge Ge Ge Ge Mo Mo Ge Ge Ge Ge Mo Mo Ge", "substrate_atoms": 40, "positions_from_the_learned_potential_A": [[3.22, 3.86, 7.43], [1.6, 1.29, 8.31], [1.61, 3.86, 10.11], [6.47, 1.29, 11.02], [3.24, 3.86, 12.88], [1.62, 1.28, 13.81], [1.68, 3.85, 15.77], [6.28, 1.34, 16.66], [3.62, 3.85, 18.22], [1.66, 1.04, 18.75], [3.22, 9.0, 7.43], [1.6, 6.43, 8.31], [1.61, 9.0, 10.11], [6.47, 6.43, 11.02], [3.24, 9.0, 12.88], [1.62, 6.43, 13.81], [1.49, 8.99, 15.95], [6.26, 6.37, 16.68], [3.26, 8.95, 18.67], [1.61, 6.68, 18.77], [6.46, 3.86, 7.43], [4.84, 1.29, 8.31], [4.85, 3.86, 10.11], [3.23, 1.29, 11.02], [6.47, 3.86, 12.88], [4.85, 1.28, 13.81], [4.93, 3.85, 15.58], [3.37, 1.27, 16.48], [0.52, 3.85, 18.76], [5.1, 1.77, 19.84], [6.46, 9.0, 7.43], [4.84, 6.43, 8.31], [4.85, 9.0, 10.11], [3.23, 6.43, 11.02], [6.47, 9.0, 12.88], [4.85, 6.43, 13.81], [4.82, 9.0, 15.63], [3.34, 6.44, 16.48], [6.02, 9.01, 18.62], [5.1, 5.9, 19.85], [0.68, 5.57, 32.89], [2.44, 7.28, 32.16], [4.5, 5.55, 31.12], [6.47, 7.27, 30.92], [3.18, 7.27, 29.61], [1.15, 5.56, 29.28], [5.68, 7.27, 28.49], [3.93, 5.55, 27.77], [1.97, 7.26, 27.01], [6.42, 5.55, 26.67], [3.18, 5.55, 25.3], [5.21, 7.27, 24.98], [0.68, 5.57, 24.22], [2.44, 7.28, 23.53], [4.38, 5.56, 22.71], [6.43, 7.28, 22.36], [3.19, 7.31, 21.14], [1.25, 5.49, 21.05], [0.68, 8.99, 32.89], [2.44, 0.43, 32.16], [4.5, 8.98, 31.12], [6.47, 0.42, 30.92], [3.18, 0.41, 29.61], [1.15, 8.98, 29.28], [5.68, 0.41, 28.49], [3.93, 8.98, 27.77], [1.97, 0.41, 27.01], [6.42, 8.98, 26.67], [3.18, 8.98, 25.34], [5.21, 0.41, 24.98], [0.69, 8.98, 24.22], [2.44, 0.39, 23.53], [4.42, 8.98, 22.69], [6.43, 0.39, 22.36], [3.2, 0.36, 21.13], [1.27, 8.98, 20.73], [0.68, 2.14, 32.89], [2.44, 3.86, 32.16], [4.5, 2.13, 31.12], [6.47, 3.84, 30.92], [3.18, 3.84, 29.61], [1.15, 2.13, 29.28], [5.68, 3.84, 28.49], [3.93, 2.13, 27.77], [1.97, 3.83, 27.01], [6.42, 2.13, 26.67], [3.18, 2.13, 25.31], [5.21, 3.84, 24.98], [0.68, 2.1, 24.22], [2.42, 3.84, 23.49], [4.38, 2.12, 22.7], [6.4, 3.84, 22.42], [3.16, 3.83, 20.99], [1.24, 2.18, 21.04]], "relaxed_positions_A": [[3.22, 3.86, 7.43], [1.6, 1.29, 8.31], [1.61, 3.86, 10.11], [6.47, 1.29, 11.02], [3.24, 3.86, 12.88], [1.62, 1.28, 13.81], [1.53, 3.73, 15.7], [6.16, 1.19, 16.83], [3.62, 3.99, 18.34], [1.54, 0.73, 18.84], [3.22, 9.0, 7.43], [1.6, 6.43, 8.31], [1.61, 9.0, 10.11], [6.47, 6.43, 11.02], [3.24, 9.0, 12.88], [1.62, 6.43, 13.81], [1.59, 8.98, 15.88], [6.13, 6.25, 16.62], [3.7, 8.56, 18.35], [1.15, 7.37, 18.71], [6.46, 3.86, 7.43], [4.84, 1.29, 8.31], [4.85, 3.86, 10.11], [3.23, 1.29, 11.02], [6.47, 3.86, 12.88], [4.85, 1.28, 13.81], [4.86, 3.76, 15.63], [3.28, 1.27, 16.53], [0.67, 3.95, 18.64], [5.33, 2.14, 19.92], [6.46, 9.0, 7.43], [4.84, 6.43, 8.31], [4.85, 9.0, 10.11], [3.23, 6.43, 11.02], [6.47, 9.0, 12.88], [4.85, 6.43, 13.81], [4.82, 8.93, 15.59], [3.11, 6.34, 16.42], [5.57, 9.33, 20.07], [5.3, 5.89, 19.92], [0.92, 5.75, 32.87], [2.69, 7.46, 32.14], [4.74, 5.73, 31.1], [6.71, 7.45, 30.91], [3.43, 7.45, 29.59], [1.4, 5.74, 29.26], [5.92, 7.45, 28.47], [4.17, 5.73, 27.75], [2.21, 7.44, 26.99], [6.66, 5.73, 26.65], [3.43, 5.73, 25.29], [5.45, 7.45, 24.99], [0.91, 5.74, 24.19], [2.66, 7.44, 23.5], [4.64, 5.73, 22.77], [6.67, 7.44, 22.32], [3.47, 7.46, 21.11], [1.53, 5.68, 20.78], [0.92, 9.17, 32.87], [2.69, 0.61, 32.14], [4.74, 9.16, 31.1], [6.71, 0.6, 30.91], [3.43, 0.59, 29.59], [1.4, 9.16, 29.26], [5.92, 0.59, 28.47], [4.17, 9.16, 27.75], [2.21, 0.59, 26.99], [6.66, 9.16, 26.65], [3.42, 9.16, 25.3], [5.44, 0.59, 24.98], [0.91, 9.16, 24.18], [2.66, 0.59, 23.5], [4.64, 9.14, 22.79], [6.65, 0.6, 22.32], [3.45, 0.59, 21.11], [1.65, 9.12, 20.8], [0.92, 2.32, 32.87], [2.69, 4.04, 32.14], [4.74, 2.3, 31.1], [6.71, 4.02, 30.91], [3.43, 4.02, 29.59], [1.4, 2.31, 29.26], [5.92, 4.02, 28.47], [4.17, 2.31, 27.75], [2.21, 4.01, 26.99], [6.66, 2.31, 26.65], [3.42, 2.31, 25.29], [5.45, 4.02, 24.98], [0.91, 2.31, 24.19], [2.65, 4.02, 23.51], [4.64, 2.32, 22.77], [6.65, 4.03, 22.36], [3.42, 4.03, 21.07], [1.52, 2.39, 20.88]], "largest_force_eV_per_A": 0.066}, "notes_on_the_results": {"warnings": ["The joined cell has rearranged, moving an atom of Zr in Zr by 1.9 Å, and another search could end elsewhere."]}, "run_times": ["structure search with the learned potential PET-MAD and D3 (94 atoms): 233 s on 16 vCPUs (AMD EPYC).", "r²SCAN+rVV10 relaxation of a slab in our DFT code, 5 runs (40 to 94 atoms): 76 to 654 s each on 16 vCPUs (AMD EPYC).", "r²SCAN+rVV10 single point of a slab in our DFT code, 5 runs (40 to 94 atoms): 51 to 390 s each on 16 vCPUs (AMD EPYC)."]}